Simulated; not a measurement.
{"formula": "C10H15NO3", "space_group": "P2_1", "property": "Bader charges", "method": {"name": "r²SCAN+rVV10, with Bader's analysis of the density", "program": "our DFT code", "known_error": "In our tests on over 100 crystals, our DFT code's and VASP's mean charges of an element differed by 0.01 e in the median, and by about 0.3 e at most, in perchlorates, where our DFT code's match a calculation with all the electrons."}, "notes": ["Sites are numbered by element in the order of the structure's list, and are given only where an element's atoms differ by 0.05 e or more.", "A Bader charge is not an oxidation state: in a salt it's usually smaller, and in an alloy it also counts how the atoms share the space.", "Our own script averages the atoms' charges, and gives any maximum of the density on a bond between two like atoms of a non-metal or metalloid to those atoms.", "The remaining notes are on the crystal's structure and ground state.", "In a crystal of molecules, the gap in r²SCAN+rVV10 was typically 35 to 45% narrower than by G₀W₀ in our tests."], "structure": {"cell": {"a": 5.176, "b": 10.088, "c": 8.447, "beta": 96.32}, "sites": [["C", "2a", 0.0077, 0.0004, 0.0621], ["C", "2a", 0.0536, 0.1686, 0.2796], ["C", "2a", 0.0613, 0.9187, 0.3406], ["C", "2a", 0.0814, -0.0032, 0.8908], ["C", "2a", 0.1218, 0.0595, 0.4028], ["C", "2a", 0.1364, 0.8931, 0.1728], ["C", "2a", 0.2922, 0.1784, 0.0401], ["C", "2a", 0.3013, 0.0984, 0.8892], ["C", "2a", 0.4087, 0.0468, 0.4682], ["C", "2a", 0.4268, 0.9034, 0.5275], ["H", "2a", 0.0058, 0.0775, 0.5017], ["H", "2a", 0.0858, 0.5253, 0.1927], ["H", "2a", 0.0611, 0.7956, 0.1331], ["H", "2a", 0.1461, 0.3959, 0.6631], ["H", "2a", 0.1539, 0.6916, 0.7265], ["H", "2a", 0.1411, 0.8979, 0.8587], ["H", "2a", 0.1614, 0.2593, 0.3107], ["H", "2a", 0.2024, 0.4971, 0.9328], ["H", "2a", 0.2809, 0.1647, 0.7864], ["H", "2a", 0.4005, 0.3532, 0.5068], ["H", "2a", 0.4281, 0.8953, 0.6567], ["H", "2a", 0.4545, 0.8484, 0.0772], ["H", "2a", 0.4678, 0.1184, 0.5621], ["H", "2a", 0.4925, 0.0519, 0.8925], ["H", "2a", 0.4696, 0.5618, 0.6278], ["O", "2a", 0.1988, 0.8345, 0.4556], ["O", "2a", 0.4096, 0.8954, 0.173], ["O", "2a", 0.4279, 0.2768, 0.0801], ["N", "2a", 0.1085, 0.1277, 0.1224]], "relaxed_in": "r²SCAN+rVV10", "starting_structure": "a measured one from the Crystallography Open Database"}, "values": {"mean_charges_e": {"C": 0.38, "H": 0.07, "O": -1.19, "N": -1.3}, "charges_of_unlike_sites_e": {"C1": 0.36, "C2": 0.36, "C3": 0.51, "C4": 0.01, "C5": 0.03, "C6": 0.55, "C7": 1.5, "C8": -0.02, "C9": 0.0, "C10": 0.46, "H1": 0.02, "H2": 0.01, "H3": 0.01, "H4": 0.04, "H5": 0.05, "H6": 0.05, "H7": 0.07, "H8": 0.05, "H9": 0.05, "H10": 0.01, "H11": 0.03, "H12": 0.63, "H13": 0.02, "H14": 0.05, "H15": 0.03, "O1": -1.1, "O2": -1.2, "O3": -1.27}, "mean_basin_volumes_Å3": {"C": 7.2, "H": 6.0, "O": 15.5, "N": 10.6}}, "ground_state": {"method": "r²SCAN+rVV10", "program": "our DFT code", "energy_above_hull_meV_per_atom": 149, "magnetic_order": "none"}, "notes_on_the_results": {"notes": ["The remaining notes are on the crystal's structure and ground state.", "Its volume ends 6% smaller than in the measured structure from which it began. The calculation leaves out thermal and zero-point expansion."]}, "run_times": {"this_property": ["Our DFT code, r²SCAN+rVV10 single point with Bader charges (58 atoms, 84 k-points): 35 s on 16 vCPUs (AMD EPYC)."]}}